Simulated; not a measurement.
{"formula": "AgMnP2Se6", "space_group": "C2", "property": "one free layer's structure and bands, and the energy to peel it off the crystal", "method": {"name": "r²SCAN+rVV10", "program": "dft", "known_error": "Layers with moments or a Hubbard U are all but untested against measurement, and in our tests of r²SCAN+rVV10 on others its exfoliation energies lay within the wide scatter of measurements for three crystals and 35% under the one measurement for a fourth, and of gapless layers only graphene has been compared, whose work function it put 0.3 eV too low."}, "notes": ["The layer's values leave out spin–orbit coupling.", "The free layer keeps the order of spins that it has within the crystal, and no other was tried.", "r²SCAN can give a metal moments that the real one lacks, so the layer's may be false, and so may the bands that it has with them.", "The shortest contact between the crystal's layers is Se–Se.", "The layer was relaxed with about 14 Å of vacuum between its images, keeping its symmetry, and wasn't tested for distortions or unstable vibrations. Its cell is converged to about 0.3% by its stress, with any steps made between relaxations in fixed cells.", "The space group and the ground state are the bulk crystal's, as are the sizes of the errors in the later notes, though their warnings about the method hold for the layer too.", "The remaining notes are on the crystal's structure and ground state.", "Without a U, r²SCAN+rVV10 can turn an insulating sulfide or selenide with moments into a metal, as r²SCAN did GaV₄S₈ in our tests, though most such metals had no gap in HSE06 either.", "r²SCAN+rVV10 can give a metal moments that are too large, or that the real one lacks, and can choose the wrong order."], "values": {"exfoliation_energy_meV_per_Å2": 17.5, "exfoliation_energy_meV_per_atom": 61, "layer_band_gap_eV": 0.0, "layer_gap_of_one_spin_eV": 1.87, "layer_work_function_eV": 5.5, "layer_magnetic_order": "ferromagnetic", "layer_net_moment_μB_per_formula_unit": 4.0, "layer_thickness_between_outermost_nuclei_Å": 3.51, "layer_strain_when_freed_percent": {"least": -0.7, "greatest": 0.8}, "layer_spacing_in_the_crystal_Å": 6.73, "shortest_contact_between_layers_Å": 3.84}, "structure": {"free_layer": {"layer_group_in_its_standard_setting": "c211", "cell": {"a": 6.295, "b": 6.389, "gamma": 119.51}, "columns": ["element", "x", "y", "height_Å", "moment_within_its_sphere_μB"], "atoms": [["Ag", 0.0044, 0.0088, 0.0, -0.05], ["Mn", 0.3286, 0.6573, 0.0, 4.03], ["P", 0.6605, 0.3299, -1.114, 0.02], ["P", 0.6694, 0.3299, 1.114, 0.02], ["Se", 0.007, 0.3614, -1.756, -0.03], ["Se", 0.3447, 0.9907, -1.715, -0.02], ["Se", 0.6323, 0.6486, -1.682, -0.04], ["Se", 0.0163, 0.6486, 1.682, -0.04], ["Se", 0.646, 0.9907, 1.715, -0.02], ["Se", 0.3543, 0.3614, 1.756, -0.03]], "relaxed_in": "r²SCAN+rVV10"}, "bulk_crystal": {"cell": {"a": 6.338, "b": 11.036, "c": 7.018, "beta": 106.5}, "sites": [["Ag", "2a", 0, 0, 0], ["Mn", "2a", 0, 0.3327, 0], ["P", "4c", 0.0527, 0.6657, 0.1658], ["Se", "4c", 0.2269, 0.4946, 0.2576], ["Se", "4c", 0.2347, 0.3254, 0.7474], ["Se", "4c", 0.2491, 0.1791, 0.2548]], "relaxed_in": "r²SCAN+rVV10", "starting_structure": "a calculated one, made by putting other elements into a structure from the Materials Project or the Crystallography Open Database and relaxing it with the learned potential PET-OMat"}}, "ground_state": {"method": "r²SCAN+rVV10", "program": "dft", "energy_above_hull_meV_per_atom": 0, "magnetic_order": "ferromagnetic"}, "notes_on_the_results": {"notes": ["The layer's bands touch or nearly do, so in this method any gap is under 0.05 eV.", "Those are one spin's bands, and the other spin has a gap."]}, "run_times": {"this_property": ["r²SCAN+rVV10 single point, 9 runs (10 atoms, spin-polarised): from 18 s (81 k-points, cell with vacuum) to 2.0 min (810 k-points) on 16 vCPUs (AMD EPYC), summing to 8.2 min.", "r²SCAN+rVV10 relaxation in a fixed cell, 4 runs (10 atoms, 81 k-points, spin-polarised, cell with vacuum): from 32 s to 40 s (both of those: 5 steps) on 16 vCPUs (AMD EPYC), summing to 2.5 min.", "r²SCAN+rVV10 single point with band energies, 2 runs (10 atoms, 81 k-points, spin-polarised, cell with vacuum): 54 s (bands at 64 k-points) and 62 s (bands at 117 k-points) on 16 vCPUs (AMD EPYC).", "Together these used 3.4 vCPU-hours."]}}